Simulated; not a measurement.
{"formula": "Sr2NiZn6Ga", "space_group": "R-3m", "property": "optical response and colour of a metal", "method": {"name": "r²SCAN", "program": "dft", "known_error": "In our tests on 21 metals, its reflectance near 633 nm missed the measured one by 4 percentage points in the median, but by 19 to 28 in copper, TiN and AuAl₂, and in an earlier test by 38 in VN."}, "notes": ["The spectrum is that of independent particles, without local fields or spin–orbit coupling. The free electrons' damping isn't calculated, but taken as 0.1 eV. The transitions between bands are smeared by 0.1 eV, and their lifetimes, which would smooth peaks and dips, are left out.", "A reflectance is a flat surface's at normal incidence, and the colour is that of its mirror reflection in daylight. They and ε are means over polarisations. The film is free-standing and has that mean ε, and the sunlight is AM1.5G. The sphere is far smaller than the wavelength, and a value for a range is a mean over photon energy.", "The lowest plasmon is taken as the first energy at which ε₁ rises through zero with an ε₂ under 2, or under 5 if that zero is sharp. The strongest peak of energy loss can lie far higher. Over 8 eV ε₁ often grazes zero, so the plasmon can be many eV wide, and another zero could have counted. Its energy hasn't been tested against measurement."], "structure": {"cell": {"a": 6.433, "c": 16.876}, "sites": [["Sr", "6c", 0, 0, 0.2032], ["Ni", "3a", 0, 0, 0], ["Zn", "18h", 0.1364, 0.8636, 0.6215], ["Ga", "3b", 0, 0, 0.5]], "relaxed_in": "r²SCAN", "starting_structure": "a calculated one from the Alexandria database"}, "values": {"unscreened_plasma_energy_of_free_electrons_eV": 3.09, "least_unscreened_plasma_energy_over_polarisations_eV": 2.92, "polarisation_of_plasmon_and_onset": "none, as they are those of the mean ε", "lowest_plasmon_eV": 11.44, "interband_onset_eV": null, "reflectance_percent": {"450 nm": 56, "550 nm": 56, "633 nm": 56, "650 nm": 56}, "permittivity_at_633_nm": {"ε1": -3.4, "ε2": 18}, "interband_ε2": {"0.5 eV": 91, "0.75 eV": 53, "1 eV": 41, "1.25 eV": 30, "1.5 eV": 27, "2 eV": 18, "3 eV": 13, "5 eV": 4.3}, "plasmonic_quality_−ε1/ε2_at_633_nm": 0.19, "colour_CIELAB": {"L*": 80, "a*": -1, "b*": 0, "C*": 1}, "sunlight_absorbed_by_an_opaque_piece_percent": 38, "daylight_through_a_10_nm_film_percent": 24, "width_of_hyperbolic_range_eV": 0.0, "absorption_of_a_small_sphere_in_water_um2_per_um3": {"400 to 700 nm": 17, "700 to 1350 nm": 5.0}, "mean_interband_ε2_from_800_to_2500_nm": 44}, "ground_state": {"method": "r²SCAN", "program": "dft", "energy_above_hull_meV_per_atom": 67, "magnetic_order": "none"}, "notes_on_the_results": {"notes": ["The free electrons' plasma energy is 3.09 eV (3.2 across c and 2.9 along c). With the transitions between bands, the lowest plasmon lies at 11.44 eV, where the mean ε₁ rises through zero and ε₂, with the free electrons' part, is 0.61.", "The mean ε₂ of the transitions between bands is already over 1 at 0.3 eV, the lowest energy that is looked at, so no onset is given. A clear window, in which it stays under 1 just above the plasmon, is looked for only where the plasmon lies under 5 eV.", "At 633 nm, depending on the polarisation, it reflects 54% across c and 59% along c, a contrast of 5 points.", "The absorption of a small sphere of it in water has no strong, clear peak between 0.5 and 5 eV, but rises to 121 μm² per μm³ by 5 eV. The sphere's plasmon needs ε₁ near −3.5 and a small ε₂.", "From 0.35 eV to 0.67 eV, ε₁ is negative for one polarisation and positive for another, and that is the widest of several such stretches. But to count as hyperbolic it has to be larger in size than ε₂ in both, and no such range is 0.05 eV wide. Within that stretch it comes nearest at 0.46 eV, where ε is −25 + 113i across c and 16 + 86i along c."]}, "run_times": {"this_property": ["r²SCAN single point with independent-particle optics (10 atoms, 7×7×7 k-mesh, 137 bands, k·p interpolation between the k-points): 90 s on 4 vCPUs (AMD EPYC)."]}}